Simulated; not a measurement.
{"formula": "SrCeAsP", "space_group": "R3m", "property": "refractive index and optical absorption", "method": {"name": "r²SCAN+rVV10 by independent particles, moved to HSE06's gap, without excitons, local fields, phonons or spin–orbit coupling", "program": "dft", "known_error": "In our tests on 54 crystals with direct gaps over 1.2 eV, it missed the refractive index measured below the gap by 3% on average, while Abbe numbers were about a quarter too high, and absorption near the edge was often only half the measured."}, "notes": ["r²SCAN+rVV10 misplaces the f levels of Ce, so the transitions from or to them are unreliable.", "The onsets share the error of HSE06's gap. In our three tests on gaps that end in an empty f level, HSE06 without spin–orbit coupling lay 0 to 1.1 eV above the measured optical gap.", "The remaining notes are on the crystal's structure and ground state.", "r²SCAN leaves the 4f electron of trivalent Ce at the Fermi level, which can make an insulator a metal. A partly filled 4f shell has several states in r²SCAN, and a calculation can end in one that is up to 0.1 eV per atom above the lowest."], "caution": "Some of these results are doubtful; see the notes after them.", "values": {"refractive_index_at_long_wavelengths": 3.43, "electronic_permittivity": 11.7, "refractive_index_at_589_nm": 4.16, "refractive_index_at_589_nm_by_polarisation": {"across c": 4.45, "along c": 3.52}, "birefringence_at_long_wavelengths": 0.392, "birefringence_at_589_nm": 0.934, "abbe_number": null, "onset_of_direct_absorption_at_1_per_μm_eV": 1.55, "onset_above_band_gap_eV": 0.43, "onset_of_direct_absorption_at_10_per_μm_eV": 1.68, "direct_absorption_at_589_nm_per_μm": 43, "efficiency_of_an_ideal_solar_cell_0.5_μm_thick_by_direct_absorption_percent": 21.0}, "structure": {"cell": {"a": 4.253, "c": 20.973}, "sites": [["Sr", "3a", 0, 0, 0], ["Ce", "3a", 0, 0, 0.4961], ["As", "3a", 0, 0, 0.2387], ["P", "3a", 0, 0, 0.759]], "relaxed_in": "r²SCAN+rVV10", "starting_structure": "a calculated one from the Alexandria database"}, "ground_state": {"method": "r²SCAN+rVV10", "program": "dft", "energy_above_hull_meV_per_atom": 7, "magnetic_order": "none"}, "notes_on_the_results": {"notes": ["Every transition is moved up by 0.62 eV, which makes the least direct gap 1.42 eV, as in HSE06. The band gap in HSE06 is 1.12 eV, and without phonons nothing is absorbed between the two.", "The transition across r²SCAN+rVV10's least direct gap, at Γ, is forbidden or nearly so: its Kane energy 2|p|²/m is under 0.01 eV. The first transition at that point whose mean Kane energy is 1 eV or more lies 1.86 eV higher.", "The polarisations' onsets lie close together: their spread, from where one reaches 1 per μm to where all do, is 0.01 eV.", "Up to 8 eV, the mean ε₂, smoothed by 0.1 eV, has peaks of 18 at 2.2 eV, 8.8 at 3.5 eV and 9.7 at 6.3 eV.", "Light of 589 nm lies above the direct gap, so the index there is the real part of a complex one, which we haven't tested and which can change fast with the wavelength. The mean index doesn't rise from 656 nm to 486, where it is 4.79 and 3.06, so it has no Abbe number.", "Sunlight (AM1.5G) offers 43.9 mA/cm² above the band gap of 1.12 eV, of which a film 500 nm thick on a mirror, with no reflection at its front, absorbs 28.2 by direct transitions. With only the radiative loss of a perfect absorber with that gap, a film's efficiency would be 21.0%.", "Spin–orbit coupling, which is left out, narrows the band gap by 0.07 eV, and may move the onsets by as much.", "The remaining notes are on the crystal's structure and ground state.", "At its size, the gap in r²SCAN+rVV10 is typically 20 to 40% too narrow, by our tests, and can be under half the real one.", "Its Ce comes out tetravalent, with no moment, which is doubtful in a compound without N, O, F or Cl: in our tests Ce was trivalent in all 30 such compounds that had a gap and a measured structure, though most of their formulas ask for that. So the real crystal, if it exists, may have moments on Ce, and then a narrower gap or none, whatever the method's usual error."]}, "run_times": {"this_property": ["HSE06 single point with band energies (4 atoms, 196 k-points, bands at 3 k-points): 42 s on 16 vCPUs (AMD EPYC).", "r²SCAN+rVV10 single point with independent-particle optics (4 atoms, 256 k-points, 59 bands, k·p interpolation between the k-points): 51 s on 4 vCPUs (Intel Xeon).", "r²SCAN+rVV10 single point with independent-particle optics (4 atoms, 256 k-points, 1 k-point for the optics, 24 empty bands): 44 s on 4 vCPUs (Intel Xeon).", "Together these used 18 vCPU-minutes."]}}